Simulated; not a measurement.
{"formula": "TiCo8", "space_group": "I4/mmm", "property": "magnetic moments under pressure", "method": {"name": "r²SCAN, from cells of slightly less and more volume with the shape and atoms relaxed, at 0 K", "program": "dft", "known_error": "In our tests of r²SCAN on three strongly magnetic metals, the net moment's fall with pressure was within 12% of the measured one in two of them, but three times too small in YFe₂, and in 29 crystals whose d ln m/d ln V was 1 or more, another meta-GGA found no magnetic order in half, and typically differed by a factor of two in the rest."}, "notes": ["The remaining notes are on the crystal's structure and ground state.", "r²SCAN puts the magnetic metals Cr, Fe and Co too low in energy beside many of their compounds, so one that has been made can seem unstable, most of all where that element is among its competing phases.", "r²SCAN can give a metal moments that are too large, or that the real one lacks, and can choose the wrong order."], "values": {"log_moment_slope_with_log_volume": 0.55, "hydrostatic_bulk_modulus_GPa": 194}, "structure": {"cell": {"a": 7.553, "c": 3.551}, "sites": [["Ti", "2a", 0, 0, 0], ["Co", "8h", 0.3274, 0.3274, 0], ["Co", "8i", 0.3403, 0, 0]], "relaxed_in": "r²SCAN", "starting_structure": "a calculated one from the Alexandria database"}, "ground_state": {"method": "r²SCAN", "program": "dft", "energy_above_hull_meV_per_atom": 43, "magnetic_order": "ferrimagnetic"}, "notes_on_the_results": {"notes": ["With 2% less and more volume (steps of 0.02 in ln V), and the shape and atoms relaxed, in the same magnetic order, the pressure changes by +4.05 and −3.72 GPa, which is a bulk modulus of 194 GPa. Each 1% of volume changes a by 0.32% and c by 0.36%.", "The integral of the spin density's size, which is 1.82 μB per atom, changes by −1.14% when squeezed and by +1.08% when stretched, so d ln m/d ln V is 0.55. The net moment changes by −0.092 and +0.076 μB per formula unit."]}, "run_times": {"this_property": ["r²SCAN relaxation in a fixed cell, 7 runs (9 atoms, 1,029 k-points, spin-polarised): from 16 s (1 step) to 41 s (3 steps) on 16 vCPUs (Intel Xeon), summing to 3.2 min."]}}